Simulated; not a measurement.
{"film": "amorphous In–Ga–Zn oxide (In:Ga:Zn = 1:2:1)", "defect": "one added H", "method": "Plane-wave PAW DFT in VASP 6.6.1, with the potentials In_d, Ga_d_GW, Zn, O and H, at 450 eV, in a periodic amorphous cell of about 72 metal atoms, made self-consistent at the one k-point (¼, ¼, ¼). Each run begins with a rough one in PBEsol, which in a charged cell gives a BRMIX warning, as it starts from neutral atoms. Every run is a single point at a structure that r²SCAN relaxed in our DFT code, in a cell that a learned potential had quenched. A defect's structure is a minimum from a search about one site. It needn't be the lowest there, nor its charge the stable one. The cell has one defect for about 100 O, and a uniform background cancels any charge. Its O are matched to the perfect film's by the least movement, which also names any vacant site, and a distance from the defect is from the nearest of that site and its H. r²SCAN and LAK are meta-GGAs, and HSE06 is a screened hybrid. A quadrupole coupling, as NMR sees it, is C_Q = eQV_zz/h, where V_zz is the largest principal value in size of the electric field gradient at the nucleus, with the atoms at rest and no spin. η is that tensor's asymmetry, from 0 to 1, and near 1 the sign of C_Q means little. Q is 2.85783 for ²H, −25.58 for ¹⁷O, 772 for ¹¹⁵In, 107 for ⁷¹Ga and 122 for ⁶⁷Zn, in mb (Pyykkö, Mol. Phys. 116, 1328, 2018), the last good to 8%. The cores are frozen, so their polarisation is left out. The atoms described are any H, any hydroxyl's O, the nearest metal to any H on metal and, where electrons are trapped, the nearby metal or pair of metals whose spheres gain most s electrons in r²SCAN. Beside an H, those must also match the metals that hold the electrons in our DFT code. If that leaves no O or no metal, the most changed one is added, which is that within 4 Å whose 1s level the defect moves most, up or down. In, Ga and Zn count as bonded to O within 2.65, 2.35 and 2.5 Å, and to H within 2.45, 2.2 and 2.25, and H to O within 1.3.", "film's_making": "The film is modelled by 8 cubic, periodic and stoichiometric cells of 171 atoms, with no surface and no hydrogen of their own. A learned potential cooled each from a melt, at 10 K/ps from 1,900 to 700 K, at no pressure. r²SCAN relaxed the cells to zero pressure, though a cube keeps a shear stress of about 1 GPa, and aged them: it put a vacancy (neutral, and +2) or a proton at each O, or a hydride beside each metal atom, relaxed, undid that and relaxed again, and kept any form that was over 0.04 eV lower with no O–O or metal–metal bond. A wider search can still find lower ones. A sputtered or ALD film isn't made so, and its structure may differ.", "known_errors": "Against PySCF's r²SCAN with all electrons in 11 small molecules, the gradients at In, Ga and Zn were on average 10 to 12% too small with the usual potentials, and 2 to 4% with semicore ones, which free the next s and p shells. With either they were about 4% too small at O, and 3% too large at H. In four cells of amorphous InGaZnO₄, semicore potentials raised In's by 10%, Ga's by 9% and Zn's by 4%. No value here is corrected for that. In five defects' cells with the usual potentials, a cutoff of 600 eV or four k-points moved an element's in r²SCAN by under 1% on average. No larger cell was tried, and no second code has repeated a film.", "lab_check": "Against seven measured couplings of Zn, Ga and O in crystalline oxides and hydroxides, r²SCAN's median miss was 20%, which misses our bar of 15%, LAK's 20% and HSE06's 18%. r²SCAN's were 20 to 26% too small at three Ga, 43% at the one Zn, and up to 17% too large at three O. With semicore potentials, which we tried afterwards, its median miss was 18%. We found none at In or H, or in a film.", "series": "Quadrupole couplings: added H atoms in amorphous In–Ga–Zn oxide (In:Ga:Zn = 1:2:1)", "cell": {"name": "cell 8, site 164", "atoms_with_no_defect": "In18 Ga36 Zn18 O99", "side_Å": 12.93, "film's_density_g/cm³": 5.66}, "charge": "−1", "hydrogen_is": "H on metal", "atoms_within_4_Å_of_the_defect_or_described_below,_by_their_numbers_in_this_cell,_xyz_in_Å": "H 171: 0.00 0.00 0.00; Zn 64: -0.66 -1.15 0.90; Zn 71: 0.29 0.22 -1.73; O 84: 1.04 1.99 -1.34; O 121: 1.56 -1.37 -1.90; Zn 68: 2.25 1.80 0.09; O 107: -2.36 0.17 1.72; O 170: -2.34 -1.58 -0.97; O 164: -0.15 -2.99 0.15; O 129: -0.34 -1.39 2.80; O 78: -1.21 0.32 -2.91; O 152: 1.73 1.97 1.94; In 13: -2.20 2.26 1.10; Ga 50: 1.18 -3.05 -1.14; O 83: -1.89 2.79 -0.85; Zn 67: -3.47 -0.30 0.06; Ga 33: -1.05 0.21 3.36; O 168: 3.52 0.37 0.20; Ga 24: -2.06 -1.26 -2.80; O 112: -1.03 2.13 2.86; Ga 39: -0.16 3.57 -1.25; Ga 31: 3.52 -1.24 -0.67; O 163: 2.70 -2.79 -0.09; Ga 19: -2.10 -3.36 -0.27; O 149: -0.19 3.90 0.85", "about_this_form": ["The perfect film here is a lower form of the cell, to which the search for this defect led.", "This form came from a search for H on metal, which usually isn't the lowest at this charge: in r²SCAN a hydroxyl beside a metal–metal bond is often lower.", "The film doesn't go back once this defect is undone, so its changes include a lasting rearrangement."], "nuclei": [{"nucleus": "²H of atom 171", "is": "an H on metal", "neighbours_(and_how_many_O_each_metal_has)": "Zn at 1.60 Å (3 O), Zn at 1.77 Å (3 O); nearest O at 2.62 and 2.81 Å", "C_Q_MHz": {"r²SCAN": 0.074, "LAK": 0.076, "HSE06": 0.076}, "η": {"r²SCAN": 0.2, "LAK": 0.2, "HSE06": 0.21}}, {"nucleus": "¹⁷O of atom 84", "is": "the most changed O within 4 Å", "neighbours_(and_how_many_O_each_metal_has)": "Zn at 1.88 Å (4 O), Zn at 1.96 Å (3 O), Ga at 1.98 Å (6 O), Zn at 2.09 Å (4 O)", "from_the_defect_Å": 2.62, "in_the_perfect_film": "Zn at 1.86 Å (4 O), Zn at 1.90 Å (4 O), Ga at 1.91 Å (6 O)", "moved_from_there_Å": 0.49, "in_the_perfect_film_in_r²SCAN": {"C_Q_MHz": 4.61, "η": 0.37}, "C_Q_MHz": {"r²SCAN": 2.44, "LAK": 2.31, "HSE06": 2.54}, "η": {"r²SCAN": 0.33, "LAK": 0.38, "HSE06": 0.33}}, {"nucleus": "⁶⁷Zn of atom 64", "is": "the nearest metal to an H on metal", "neighbours": "O at 1.93, 2.05 and 2.31 Å; H at 1.60 Å; nearest metal Ga at 2.83 Å", "from_the_defect_Å": 1.6, "in_the_perfect_film": "O at 1.95, 2.01, 2.05, 2.11 and 2.32 Å; nearest metal Ga at 2.65 Å", "moved_from_there_Å": 0.53, "in_the_perfect_film_in_r²SCAN": {"C_Q_MHz": 27.0, "η": 0.18}, "C_Q_MHz": {"r²SCAN": -27.9, "LAK": -28.3, "HSE06": -29.1}, "η": {"r²SCAN": 0.96, "LAK": 0.98, "HSE06": 0.92}}], "other_atoms_within_4_Å": {"columns": "the atom (and its neighbours), its distance from the defect in Å, C_Q in MHz in the perfect film in r²SCAN, the same here in r²SCAN, LAK and HSE06, and η here in r²SCAN", "rows": ["Zn 71 (3 O and 1 H, was 4 O) 1.77 23.7 20.0 20.2 20.1 0.68", "O 121 (InGa2Zn) 2.82 -2.90 3.02 2.85 3.10 0.89", "Zn 68 (4 O) 2.88 -22.8 20.6 21.1 21.3 0.96", "O 107 (InGaZn3) 2.93 -1.75 1.24 1.20 1.18 0.83", "O 170 (Ga2Zn, was Ga2Zn2) 2.98 4.20 5.01 4.75 5.14 0.06", "O 164 (Ga2Zn2) 3.00 2.74 2.76 2.62 2.85 0.65", "O 129 (GaZn2) 3.14 3.52 4.19 3.99 4.26 0.47", "O 78 (InGaZn) 3.16 5.04 5.45 5.03 5.69 0.35", "O 152 (InGaZn) 3.26 4.39 4.20 3.91 4.38 0.31", "In 13 (6 O) 3.34 -270 -279 -276 -296 0.36", "Ga 50 (4 O) 3.46 15.1 14.7 14.8 15.5 0.72", "O 83 (In2Ga) 3.48 5.56 5.37 4.98 5.66 0.28", "Zn 67 (4 O) 3.48 24.8 21.5 21.8 21.9 0.44", "Ga 33 (5 O) 3.52 -17.3 -16.2 -16.2 -17.0 0.68", "O 168 (Ga2Zn) 3.55 -3.61 3.94 3.72 4.08 0.84", "Ga 24 (4 O) 3.70 9.0 -9.5 -9.5 -9.9 0.52", "O 112 (In2Ga2) 3.71 2.95 2.90 2.69 3.10 0.44", "Ga 39 (6 O) 3.78 13.1 -8.9 -9.0 -9.2 0.63", "Ga 31 (5 O) 3.79 33.3 33.6 34.1 34.8 0.25", "O 163 (InGa2) 3.88 4.84 4.86 4.46 5.11 0.38", "Ga 19 (5 O) 3.97 23.8 -20.1 -20.4 -21.0 0.74", "O 149 (InGa3) 4.00 3.39 4.09 3.86 4.23 0.50"]}, "run_times": ["r²SCAN ground state, with core levels and field gradients, in VASP, 2 runs (171 to 172 atoms): 601 to 1,100 s each on 16 vCPUs (AMD EPYC, Intel Xeon).", "LAK ground state, with core levels and field gradients, in VASP (172 atoms): 904 s on 16 vCPUs (Intel Xeon).", "HSE06 ground state, with core levels and field gradients, in VASP (172 atoms): 2,875 s on 16 vCPUs (Intel Xeon)."]}